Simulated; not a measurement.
{"formula": "Ti3GeC2", "space_group": "P6_3/mmc", "property": "relaxed structure and ground state", "method": {"name": "r²SCANh", "program": "dft", "in_general": "The crystal is relaxed with density functional theory in a plane-wave PAW code, using r²SCANh, a hybrid of r²SCAN with a tenth of exact exchange, with spin. DFT starts from a learned potential's guess (PET-MAD or PET-OMat) where that lies near the starting structure, and from the starting structure too where the guess goes far. A few collinear magnetic orders are tried wherever a moment survives, and the relaxation keeps the starting symmetry unless such an order lowers it. All this is at 0 K, for perfectly ordered crystals, without zero-point energy, spin–orbit coupling, a Hubbard U or long-range dispersion forces. Here r²SCAN relaxes each crystal first and searches its magnetic orders. r²SCANh then relaxes it again on a coarser k-mesh, and its energy is corrected to the usual mesh by the change that r²SCAN shows between the two. That leaves an error of about 2 meV per atom in an insulator, and up to 20 in a metal. Where both functionals give a crystal no moments and a gap of over 0.15 eV, and r²SCAN shows that the coarser mesh displaces its structure, that is corrected in the same way."}, "notes": ["r²SCANh began from r²SCAN's result, and ran on a coarser k-mesh. Its energy is corrected to the usual mesh by the change that r²SCAN shows between the two, which in a metal leaves it uncertain by 5 to 20 meV per atom."], "values": {"volume_Å3_per_atom": 12.17, "density_g_per_cm3": 5.46, "formation_energy_eV_per_atom": -0.967, "band_gap_eV": 0.0, "magnetic_order": "ferromagnetic", "net_spin_moment_μB_per_formula_unit": 0.21, "largest_atomic_spin_moment_μB": 0.05}, "structure": {"cell": {"a": 3.082, "c": 17.761}, "sites": [["Ti", "2a", 0, 0, 0], ["Ti", "4f", "1/3", "2/3", 0.1328], ["Ge", "2b", 0, 0, 0.25], ["C", "4f", "1/3", "2/3", 0.572]], "relaxed_in": "r²SCANh", "starting_structure": "a calculated one from the Materials Project", "before_relaxation": {"space_group": "P6_3/mmc", "cell": {"a": 3.092, "c": 17.814}, "sites": [["Ti", "2a", 0, 0, 0], ["Ti", "4f", "1/3", "2/3", 0.133], ["Ge", "2b", 0, 0, 0.25], ["C", "4f", "1/3", "2/3", 0.572]]}}, "notes_on_the_results": {"notes": ["Relaxed Ti₃GeC₂: space group P6_3/mmc, 12 atoms in the primitive cell, 12.17 Å³ per atom, 5.46 g/cm³", "Neighbours: Ti1 has 6 C at 2.19 Å and 12 Ti (6 at 2.95 and 6 at 3.08 Å) [TiC₆ octahedron]. Ti2 has 3 C at 2.08 Å, 3 Ge at 2.74 Å and 9 Ti (3 at 2.95 and 6 at 3.08 Å). Ge has 6 Ti at 2.74 Å and 6 Ge at 3.08 Å [anticuboctahedron]. C has 6 Ti (3 at 2.08 and 3 at 2.19 Å) [CTi₆ octahedron, angles 87 to 96°].", "Formation energy: −0.967 eV per atom, from ω-Ti (space group P6/mmm, ferrimagnetic in the lowest state that our search found in r²SCANh, unlike the real metal; r²SCANh puts this form 41 meV per atom lower than hcp Ti), Ge (space group Fd-3m) and graphite (space group P6_3/mmc).", "Magnetism: ferromagnetic, with a net moment of 0.21 μB per formula unit (μ₀M = 0.033 T). The moments within atomic spheres, whose radii are about 0.4 of each atom's shortest bond and so grow with it, are Ti1 0.04, Ti2 0.05 μB. r²SCAN gives smaller moments or none. These came from a start with parallel high spins in r²SCANh. Opposed spins of that size weren't tried, so they may lie lower.", "r²SCAN had relaxed the crystal to 12.27 Å³ per atom.", "Band gap (r²SCANh): none, so it is a metal."]}, "run_times": {"this_calculation": ["r²SCAN single point, 9 runs (12 atoms): from 5 s (128 k-points) to 12 s (288 k-points, spin-polarised, light settings) on 4 vCPUs (Intel Xeon), summing to 81 s.", "r²SCAN single point, 2 runs (12 atoms, 768 k-points, spin-polarised): 6 to 8 s each on 16 vCPUs (AMD EPYC).", "r²SCAN relaxation (12 atoms, 432 k-points, 6 steps): 8 s on 16 vCPUs (AMD EPYC).", "r²SCANh single point, 3 runs (12 atoms, 128 k-points): from 34 s to 2.2 min (spin-polarised) on 16 vCPUs (AMD EPYC), summing to 4.4 min.", "r²SCANh relaxation, 2 runs (12 atoms, 128 k-points, 5 steps): 5.0 min and 8.0 min (spin-polarised) on 16 vCPUs.", "Together these used 4.8 vCPU-hours."]}}